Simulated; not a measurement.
{"formula": "MnCo3Zn", "space_group": "Cmcm", "property": "plasma frequency and Fermi velocity", "method": {"name": "r²SCAN", "program": "The DFT code and BoltzTraP2 26.3.1", "known_error": "In our tests on 28 metals, its plasma frequencies missed the measured ones by 13% in the median and were mostly too high, most of all in the magnets Fe and FeSn, at 1.7 and 2.6 times the measured."}, "notes": ["BoltzTraP2 interpolated the bands from 1955 irreducible k-points. The sums over the Fermi surface are at 300 K, without spin–orbit coupling. The plasma frequency is Drude's, unscreened. All electrons are taken to have one mean free path λ, which isn't calculated. Correlations that make electrons heavier are left out.", "These are the figures of the magnetic order that is given, and can change much with that order.", "The remaining notes are on the crystal's structure and ground state.", "r²SCAN puts the magnetic metals Cr, Fe and Co too low in energy beside many of their compounds, so one that has been made can seem unstable, most of all where that element is among its competing phases.", "r²SCAN can give a metal moments that are too large, or that the real one lacks, and can choose the wrong order."], "values": {"plasma_frequency_eV": 4.77, "rms_fermi_velocity_1e5_m_per_s": 3.93, "resistivity_times_mean_free_path_1e-16_ohm_m2": 11.5, "lowest_plasma_frequency_eV": 4.42, "highest_plasma_frequency_eV": 5.17, "resistivity_times_mean_free_path_along_best_axis_1e-16_ohm_m2": 9.56, "resistivity_times_mean_free_path_along_worst_axis_1e-16_ohm_m2": 15.7, "spin_polarisation_of_current_percent": 75}, "structure": {"cell": {"a": 4.014, "b": 14.516, "c": 4.008}, "sites": [["Mn", "4c", 0, 0.1529, 0.25], ["Co", "4c", 0, 0.5422, 0.25], ["Co", "4c", 0, 0.7496, 0.25], ["Co", "4c", 0, 0.9572, 0.25], ["Zn", "4c", 0, 0.3501, 0.25]], "relaxed_in": "r²SCAN", "starting_structure": "a calculated one from the Alexandria database"}, "ground_state": {"method": "r²SCAN", "program": "dft", "energy_above_hull_meV_per_atom": 68, "magnetic_order": "ferromagnetic"}, "notes_on_the_results": {"notes": ["The plasma frequency is 5.17 eV along a, 4.68 along c and 4.42 along b, with a root mean square of 4.77.", "The resistivity times λ is 9.56 × 10⁻¹⁶ Ω m² along a, 10.9 along c and 15.7 along b, with a harmonic mean of 11.5.", "The mean plasma frequency is 4.46 eV for the majority spin and 1.69 eV for the minority spin, which add in squares. In these sums the two spins have 0.17 and 0.49 states per eV and atom, with root-mean-square velocities of 7.25 and 1.62 × 10⁵ m/s. With one relaxation time, the current's spin polarisation is 75%, in favour of the majority spin."]}, "run_times": {"this_property": ["r²SCAN single point with band energies, 12 runs (10 atoms, 792 k-points, spin-polarised): from 20 s (bands at 132 k-points) to 41 s (bands at 387 k-points) on 16 vCPUs (AMD EPYC), summing to 7.1 min.", "BoltzTraP2, band interpolation and Boltzmann transport, 4 runs (10 atoms, 16 bands): from 25 s (132 irreducible k-points) to 48 s (1,955 irreducible k-points) on 4 vCPUs (AMD EPYC), summing to 2.2 min.", "Together these used 2.1 vCPU-hours."]}}